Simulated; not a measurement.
{"formula": "Na3Ga(PO4)2", "space_group": "P-1", "property": "refractive index and optical absorption", "method": {"name": "r²SCAN by independent particles, moved to HSE06's gap, without excitons, local fields, phonons or spin–orbit coupling", "program": "dft", "known_error": "In our tests on 54 crystals with direct gaps over 1.2 eV, it missed the refractive index measured below the gap by 3% on average, while Abbe numbers were about a quarter too high, and absorption near the edge was often only half the measured."}, "notes": ["The onsets share the error of HSE06's gap. In our tests on 19 crystals other than halides to which it gave over 6 eV, HSE06 missed the measured gap, mostly an edge of absorption, by 0.65 eV on average, and was usually too narrow.", "The remaining notes are on the crystal's structure and ground state.", "The gap in r²SCAN is typically 20 to 30% too narrow, by our tests."], "structure": {"cell": {"a": 8.79, "b": 8.865, "c": 9.233, "alpha": 89.29, "beta": 70.77, "gamma": 87.86}, "sites": [["Na", "2i", 0.0575, 0.076, 0.3219], ["Na", "2i", 0.073, 0.6624, 0.3872], ["Na", "2i", 0.1016, 0.2035, 0.9117], ["Na", "2i", 0.3078, 0.4103, 0.5709], ["Na", "2i", 0.3397, 0.7482, 0.6148], ["Na", "2i", 0.3517, 0.2622, 0.1852], ["Ga", "2i", 0.2518, 0.5797, 0.0125], ["Ga", "2i", 0.4759, 0.0785, 0.7472], ["P", "2i", 0.0315, 0.6007, 0.7897], ["P", "2i", 0.2798, 0.0975, 0.5139], ["P", "2i", 0.2863, 0.9101, 0.0496], ["P", "2i", 0.4668, 0.5755, 0.2353], ["O", "2i", 0.0353, 0.5578, 0.1442], ["O", "2i", 0.0996, 0.2772, 0.1542], ["O", "2i", 0.102, 0.5847, 0.6154], ["O", "2i", 0.1124, 0.8834, 0.1428], ["O", "2i", 0.1793, 0.2197, 0.4656], ["O", "2i", 0.1747, 0.6356, 0.8464], ["O", "2i", 0.2032, 0.9451, 0.5371], ["O", "2i", 0.2971, 0.0201, 0.9142], ["O", "2i", 0.3103, 0.157, 0.6599], ["O", "2i", 0.3176, 0.5305, 0.1943], ["O", "2i", 0.374, 0.7582, 0.9815], ["O", "2i", 0.3704, 0.986, 0.1512], ["O", "2i", 0.3806, 0.4123, 0.9093], ["O", "2i", 0.4272, 0.7338, 0.3113], ["O", "2i", 0.4521, 0.0864, 0.3862], ["O", "2i", 0.4965, 0.4605, 0.3464]], "relaxed_in": "r²SCAN", "starting_structure": "a measured one from the Crystallography Open Database"}, "values": {"refractive_index_at_long_wavelengths": 1.56, "electronic_permittivity": 2.45, "refractive_index_at_589_nm": 1.58, "birefringence_at_long_wavelengths": 0.007, "birefringence_at_589_nm": 0.008, "abbe_number": 74, "onset_of_direct_absorption_at_1_per_μm_eV": 7.1, "onset_above_band_gap_eV": 0.89, "onset_of_direct_absorption_at_10_per_μm_eV": 7.85, "direct_absorption_at_589_nm_per_μm": 0, "efficiency_of_an_ideal_solar_cell_0.5_μm_thick_by_direct_absorption_percent": 0.0}, "ground_state": {"method": "r²SCAN", "program": "dft", "energy_above_hull_meV_per_atom": 0, "magnetic_order": "none"}, "notes_on_the_results": {"notes": ["Every transition is moved up by 1.19 eV, which makes the least direct gap 6.24 eV, as in HSE06. The band gap in HSE06 is 6.21 eV, and without phonons nothing is absorbed between the two.", "The transition across r²SCAN's least direct gap, at Γ, is forbidden or nearly so: its Kane energy 2|p|²/m is under 0.01 eV. The first transition at that point whose mean Kane energy is 1 eV or more lies 1.31 eV higher.", "Direct absorption that is under 1 per μm, but can still matter in a thick piece, begins at the least direct gap of 6.24 eV.", "Some polarisation reaches 1 per μm at 7.02 eV, and at 7.25 eV all of them do, a spread of 0.23 eV. The first polarisation lies at 32° from c and the last at 35° from a, 87° apart."]}, "run_times": {"this_property": ["HSE06 single point with band energies (56 atoms, 12 k-points, bands at 6 k-points): 38 s on 32 vCPUs (AMD EPYC).", "r²SCAN single point with independent-particle optics (56 atoms, 24 k-points, 348 bands, k·p interpolation between the k-points): 75 s on 16 vCPUs (AMD EPYC).", "r²SCAN single point with independent-particle optics (56 atoms, 24 k-points, 1 k-point for the optics, 99 empty bands): 40 s on 16 vCPUs (AMD EPYC).", "Together these used 51 vCPU-minutes."]}}